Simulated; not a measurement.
{"material": "amorphous SiO₂/largely crystalline HfO₂ with an oxide layer of 50% Ca and 50% Ta", "family": "dipole layers between amorphous silica and largely crystalline hafnia", "design": {"dopant": "Ta", "codopant": "Ca", "share": 50}, "added_cations_1e14_per_cm2": {"Ca": 3.63, "Ta": 3.63}, "method": "Learned potentials made this structure. NEP89 quenched the two films, and PET-MAD relaxed them, and then, with every mass set to 25 u, melted the middle of the stack at 5000 K, held it at 3200 K for 4.5 ps, cooled it to 1400 K in 9 ps and then to 100 K, and relaxed it. r²SCAN at 500 eV (PAW, Γ point, dipole correction) then relaxed it for up to 12 steps, towards 0.12 eV/Å. Atoms tagged 0 stayed where the potentials put them, and those tagged 2 moved as one body. The undoped stacks' and crystalline oxides' values were calculated beforehand in the DFT code, with the same PAW files. A threshold shift is the vacuum step of a blank, which is the same stack with a layer of HfO₂, less this stack's.", "check_against_measurements": "This method missed its check: for six elements, differences between mean shifts were 0.32 V off, where 0.25 was allowed and predicting no change gives 0.44. That supports a large change's direction, and not its size. The other quantities are unchecked. No measured shift was compared for Ca.", "limits": "There is no silicon channel, gate metal or fixed charge, and the layer was put at the interface by hand. The potentials have no explicit long-range electrostatics. PET-MAD's energies favour large dipoles more than r²SCAN's do, so it probably exaggerates differences between layers. The slab's free faces can set its gap. The melt's height is fixed by an assumed volume for each oxide, which the added thickness mostly repeats.", "note": "This is one small glass. Its step scatters from glass to glass by 0.6 to 1.2 V, depending on the layer, so only the mean of many is a prediction. A state's shares are as the DFT code divides it among the atoms, and another division would give other shares.", "zero_of_the_shifts": "The blank only adds HfO₂ to HfO₂, which should shift nothing, yet its vacuum step lies 0.26 ± 0.05 V from that of the stack with no layer, for an unknown cause. So the zero of these shifts is unsure by about that much, and those from the blank were mostly more negative than the measured ones.", "threshold_shift_of_all_cells_V": {"mean": -0.554, "standard_error": 0.076, "cells": 128, "mean_from_the_stack_with_no_layer": -0.289}, "r2SCAN": {"vacuum_step_hafnia_less_silica_eV": -1.623, "slab_gap_eV": 3.25, "highest_filled_state_shares": {"O": 0.94, "Si": 0.03, "Hf": 0.0, "Ta": 0.0, "Ca": 0.02}, "lowest_empty_state_shares": {"O": 0.36, "Si": 0.01, "Hf": 0.11, "Ta": 0.51, "Ca": 0.01}, "threshold_shift_V": 0.039, "largest_force_left_eV_per_angstrom": 0.205, "dopants": {"Ca": {"effective_coordination_number": 4.99, "oxygen_bond_angstrom": 2.339, "share_of_its_oxygens_on_Si": 0.6, "share_of_its_oxygens_on_Hf": 0.3}, "Ta": {"effective_coordination_number": 4.93, "oxygen_bond_angstrom": 1.927, "share_of_its_oxygens_on_Si": 0.42, "share_of_its_oxygens_on_Hf": 0.42}}, "Si_O_Si_bridges": 41, "oxygens_on_one_Si": 14, "O_O_bonds": 0}, "structure_from_the_learned_potentials": {"cell_angstrom": [10.5, 10.5, 29.0], "elements": "O O Si O O O O Si O O O Si O O O Si O Si Si O O O O O O O Si O Si Si O O O Si O O Si O Si O Si O O O O Si O O Si O Si O O O O Si O O Si O O Si Si O O Si Si O Si Si O O O Hf O Hf O Hf Hf Hf Hf Hf O O O O O Hf O O O O O O O Hf O Hf O Hf O Hf O O Hf O Hf O Hf O O O Hf O O O O Hf O O O O O Hf O Hf Hf O O O Hf O Hf O O O O Hf O Hf O O O O O O O O Ta O O O Ta Ca O Ta Ca O O Ta O Ca Ca O O O", "tags": "0111011001111001111101001101100101010000011001100000110001111011000011011112221212222212111212112221222111221211112221221212112112111111222221211111111111111111111111", "positions_angstrom": [[8.967, 6.445, 8.218], [10.452, 8.132, 13.756], [3.576, 6.444, 13.956], [4.828, 6.722, 9.849], [9.405, 0.626, 8.104], [7.995, 7.722, 13.383], [9.21, 4.838, 10.297], [9.169, 3.607, 6.349], [5.308, 5.463, 5.391], [5.946, 7.232, 12.095], [6.557, 1.848, 11.332], [7.294, 8.088, 11.95], [6.741, 5.062, 15.069], [7.286, 8.563, 7.982], [1.901, 3.538, 7.631], [1.42, 8.727, 13.633], [6.885, 9.677, 12.193], [2.011, 4.332, 9.028], [9.619, 10.314, 9.459], [2.728, 9.587, 9.773], [4.008, 9.13, 7.471], [3.656, 4.59, 9.128], [6.119, 5.39, 7.823], [0.86, 5.498, 8.892], [2.419, 1.196, 11.487], [8.504, 1.126, 12.821], [3.455, 10.267, 8.467], [8.655, 3.612, 13.732], [1.835, 10.251, 10.918], [6.698, 5.622, 6.272], [3.082, 10.198, 5.309], [0.406, 0.213, 10.332], [2.336, 0.606, 7.643], [7.5, 0.612, 11.64], [7.866, 4.524, 5.924], [0.158, 2.447, 12.433], [9.377, 0.523, 6.478], [7.292, 7.122, 5.916], [1.704, 3.716, 6.029], [3.676, 7.601, 5.176], [1.979, 0.696, 6.048], [1.736, 9.18, 12.121], [5.619, 4.633, 11.236], [3.804, 6.419, 7.355], [4.608, 0.813, 8.989], [2.389, 3.578, 14.591], [8.341, 0.153, 10.353], [8.884, 2.026, 6.025], [8.414, 7.812, 8.893], [9.402, 3.874, 7.935], [4.685, 5.792, 8.546], [0.396, 0.261, 5.9], [1.764, 3.443, 10.401], [3.107, 5.072, 14.707], [2.661, 4.949, 5.466], [9.754, 5.168, 8.839], [0.123, 4.007, 5.667], [9.211, 5.736, 15.305], [9.487, 2.18, 13.535], [3.744, 6.172, 12.378], [7.895, 7.725, 10.478], [7.172, 8.71, 6.348], [8.249, 4.41, 15.146], [2.526, 3.275, 12.976], [8.358, 9.813, 5.979], [4.127, 9.036, 5.854], [3.829, 6.07, 5.773], [2.122, 2.226, 5.472], [5.043, 6.112, 11.365], [1.635, 2.612, 11.801], [5.762, 9.239, 5.682], [9.724, 8.76, 9.038], [9.261, 1.921, 17.978], [7.518, 3.358, 18.309], [1.883, 4.634, 18.116], [3.834, 9.464, 22.29], [0.333, 5.583, 23.77], [2.081, 1.628, 23.393], [3.762, 8.71, 18.406], [7.33, 4.22, 22.3], [5.595, 5.908, 19.641], [2.083, 6.88, 23.398], [9.072, 5.631, 21.818], [7.334, 8.028, 23.824], [9.07, 0.38, 21.806], [0.332, 8.026, 23.82], [0.193, 9.706, 20.078], [0.332, 4.217, 22.295], [7.427, 1.816, 19.768], [0.409, 6.982, 19.868], [7.317, 4.498, 20.156], [5.585, 8.35, 22.009], [9.836, 1.547, 14.97], [2.081, 5.63, 21.814], [9.296, 4.56, 18.309], [0.378, 8.412, 18.368], [7.33, 2.775, 23.822], [7.332, 9.466, 22.29], [9.079, 3.104, 22.006], [9.033, 5.954, 19.745], [9.081, 8.35, 22.006], [0.331, 9.465, 22.291], [7.326, 0.333, 23.764], [0.416, 4.476, 20.233], [7.245, 8.5, 18.424], [0.307, 1.78, 20.014], [9.078, 1.63, 23.392], [5.58, 3.104, 22.008], [2.061, 0.68, 19.698], [5.583, 5.632, 21.816], [3.928, 9.734, 16.48], [4.392, 4.955, 17.07], [0.37, 3.257, 18.62], [8.675, 9.636, 15.293], [3.834, 0.33, 23.763], [2.084, 3.101, 22.003], [0.332, 2.774, 23.815], [9.086, 0.577, 19.704], [5.579, 0.381, 21.804], [3.832, 8.025, 23.82], [7.144, 7.11, 19.953], [2.082, 8.351, 22.006], [7.475, 9.743, 20.137], [5.584, 6.879, 23.402], [8.878, 9.973, 17.892], [3.686, 3.327, 18.285], [5.58, 1.626, 23.393], [2.138, 7.32, 18.012], [3.886, 4.489, 19.965], [0.324, 0.333, 23.763], [5.611, 0.864, 19.699], [5.586, 2.573, 18.203], [2.144, 5.956, 19.675], [2.029, 2.108, 18.108], [7.258, 7.661, 16.237], [3.806, 1.801, 19.808], [7.329, 5.584, 23.78], [9.081, 6.881, 23.402], [3.829, 2.773, 23.822], [3.832, 4.217, 22.297], [2.079, 0.378, 21.81], [10.48, 7.881, 16.383], [3.832, 5.583, 23.772], [3.876, 7.07, 19.867], [6.897, 0.82, 16.097], [0.973, 3.826, 15.241], [8.101, 3.267, 16.275], [5.626, 9.877, 18.386], [9.069, 7.755, 15.077], [3.188, 2.335, 15.38], [1.947, 9.828, 18.22], [2.366, 7.508, 14.185], [5.76, 6.064, 16.368], [6.271, 9.385, 14.759], [1.71, 10.05, 14.564], [8.656, 0.796, 16.316], [4.64, 2.424, 10.396], [6.73, 5.236, 17.893], [3.723, 9.778, 20.132], [3.293, 0.378, 15.192], [4.799, 7.005, 14.887], [7.696, 3.929, 11.481], [1.183, 5.869, 16.143], [5.403, 7.376, 17.923], [9.011, 7.492, 18.446], [4.51, 0.088, 13.942]]}, "structure_after_r2SCAN": {"cell_angstrom": [10.5, 10.5, 29.0], "elements": "O O Si O O O O Si O O O Si O O O Si O Si Si O O O O O O O Si O Si Si O O O Si O O Si O Si O Si O O O O Si O O Si O Si O O O O Si O O Si O O Si Si O O Si Si O Si Si O O O Hf O Hf O Hf Hf Hf Hf Hf O O O O O Hf O O O O O O O Hf O Hf O Hf O Hf O O Hf O Hf O Hf O O O Hf O O O O Hf O O O O O Hf O Hf Hf O O O Hf O Hf O O O O Hf O Hf O O O O O O O O Ta O O O Ta Ca O Ta Ca O O Ta O Ca Ca O O O", "tags": "0111011001111001111101001101100101010000011001100000110001111011000011011112221212222212111212112221222111221211112221221212112112111111222221211111111111111111111111", "positions_angstrom": [[8.967, 6.445, 8.218], [10.532, 8.284, 13.404], [3.545, 6.339, 13.846], [4.818, 6.749, 9.825], [9.405, 0.626, 8.104], [8.056, 7.825, 13.211], [9.239, 4.865, 10.302], [9.169, 3.607, 6.349], [5.308, 5.463, 5.391], [5.93, 7.185, 12.081], [6.544, 1.847, 11.104], [7.228, 8.097, 11.855], [7.007, 5.22, 14.697], [7.286, 8.563, 7.982], [1.901, 3.538, 7.631], [1.553, 8.722, 13.532], [6.754, 9.68, 12.039], [2.017, 4.353, 9.009], [9.673, 10.285, 9.437], [2.779, 9.532, 9.735], [4.008, 9.13, 7.471], [3.659, 4.598, 9.109], [6.119, 5.39, 7.823], [0.86, 5.498, 8.892], [2.435, 1.219, 11.422], [8.288, 1.136, 12.811], [3.455, 10.267, 8.467], [8.811, 3.68, 13.398], [1.932, 10.228, 10.881], [6.698, 5.622, 6.272], [3.082, 10.198, 5.309], [0.481, 0.107, 10.306], [2.336, 0.606, 7.643], [7.419, 0.6, 11.514], [7.866, 4.524, 5.924], [-0.042, 2.296, 11.946], [9.377, 0.523, 6.478], [7.292, 7.122, 5.916], [1.704, 3.716, 6.029], [3.676, 7.601, 5.176], [1.979, 0.696, 6.048], [2.04, 9.172, 12.078], [5.596, 4.614, 11.138], [3.804, 6.419, 7.355], [4.608, 0.813, 8.989], [2.321, 3.487, 14.691], [8.428, 0.111, 10.38], [8.884, 2.026, 6.025], [8.414, 7.812, 8.893], [9.402, 3.874, 7.935], [4.685, 5.792, 8.546], [0.396, 0.261, 5.9], [1.824, 3.474, 10.391], [2.985, 5.002, 14.598], [2.661, 4.949, 5.466], [9.754, 5.168, 8.839], [0.123, 4.007, 5.667], [9.507, 5.822, 14.923], [9.459, 2.164, 13.217], [3.702, 6.07, 12.272], [7.84, 7.699, 10.42], [7.172, 8.71, 6.348], [8.489, 4.538, 14.792], [2.07, 3.17, 13.099], [8.358, 9.813, 5.979], [4.127, 9.036, 5.854], [3.829, 6.07, 5.773], [2.122, 2.226, 5.472], [5.033, 6.092, 11.31], [1.531, 2.566, 11.703], [5.762, 9.239, 5.682], [9.737, 8.734, 9.02], [9.599, 2.074, 17.586], [7.879, 3.513, 17.947], [2.319, 4.794, 17.811], [4.209, 9.632, 21.903], [0.708, 5.75, 23.383], [2.456, 1.795, 23.007], [4.101, 8.817, 18.063], [7.705, 4.388, 21.913], [5.944, 6.042, 19.282], [2.458, 7.047, 23.011], [9.448, 5.798, 21.432], [7.71, 8.196, 23.438], [9.445, 0.547, 21.42], [0.707, 8.193, 23.434], [0.604, 9.884, 19.696], [0.707, 4.384, 21.909], [7.823, 1.979, 19.418], [0.754, 7.168, 19.497], [7.714, 4.652, 19.775], [5.96, 8.517, 21.623], [10.085, 1.632, 14.588], [2.456, 5.797, 21.428], [9.679, 4.744, 17.871], [0.707, 8.598, 18.004], [7.705, 2.943, 23.436], [7.707, 9.634, 21.904], [9.454, 3.271, 21.62], [9.416, 6.076, 19.362], [9.456, 8.517, 21.62], [0.706, 9.633, 21.905], [7.702, 0.501, 23.378], [0.755, 4.64, 19.812], [7.582, 8.628, 18.124], [0.674, 1.957, 19.562], [9.453, 1.797, 23.006], [5.956, 3.271, 21.622], [2.426, 0.832, 19.314], [5.959, 5.8, 21.43], [4.397, 9.694, 16.092], [4.758, 5.019, 16.777], [0.764, 3.412, 18.086], [8.891, 9.758, 15.009], [4.209, 0.498, 23.376], [2.459, 3.268, 21.617], [0.708, 2.941, 23.429], [9.481, 0.769, 19.334], [5.954, 0.548, 21.418], [4.208, 8.192, 23.434], [7.488, 7.252, 19.61], [2.458, 8.518, 21.619], [7.846, 9.912, 19.763], [5.959, 7.047, 23.016], [9.289, 10.114, 17.559], [4.073, 3.451, 17.991], [5.955, 1.794, 23.006], [2.446, 7.483, 17.65], [4.284, 4.635, 19.651], [0.699, 0.5, 23.376], [6.008, 1.023, 19.329], [5.967, 2.693, 17.875], [2.477, 6.115, 19.329], [2.451, 2.235, 17.775], [7.509, 7.772, 15.925], [4.194, 1.928, 19.497], [7.704, 5.751, 23.394], [9.456, 7.048, 23.016], [4.204, 2.94, 23.436], [4.207, 4.384, 21.91], [2.454, 0.545, 21.424], [10.72, 8.017, 16.034], [4.207, 5.75, 23.385], [4.218, 7.211, 19.507], [7.192, 0.98, 15.889], [1.094, 3.69, 15.71], [8.361, 3.405, 15.921], [5.97, 10.006, 18.052], [9.247, 7.867, 14.795], [3.367, 2.349, 15.248], [2.323, 10.019, 17.76], [2.351, 7.412, 14.104], [6.046, 6.19, 16.045], [6.465, 9.675, 14.586], [1.89, 9.992, 14.512], [8.958, 0.913, 16.009], [4.582, 2.452, 10.318], [7.082, 5.374, 17.536], [4.04, 9.9, 19.756], [3.474, 0.388, 15.034], [4.815, 6.882, 14.69], [7.658, 3.898, 11.293], [1.28, 5.983, 15.989], [5.738, 7.493, 17.603], [9.35, 7.636, 18.095], [4.585, 0.26, 13.682]]}, "run_times": ["melt and quench of 2 cells with the learned potential PET-MAD, 64 runs (166 atoms): 2,098 to 5,606 s each on 4 vCPUs (AMD EPYC, Intel Xeon).", "r²SCAN relaxation, 128 runs (166 atoms): 123 to 838 s each on 16 vCPUs (AMD EPYC, Intel Xeon).", "HSE06 single point, 4 runs (166 atoms): 647 to 908 s each on 16 vCPUs (AMD EPYC, Intel Xeon)."]}